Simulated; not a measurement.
{"formula": "Cu2ZrTeS2", "space_group": "C2/m", "property": "refractive index and optical absorption", "method": {"name": "r²SCAN by independent particles, moved to HSE06's gap, without excitons, local fields, phonons or spin–orbit coupling", "program": "dft", "known_error": "In our tests on 54 crystals with direct gaps over 1.2 eV, it missed the refractive index measured below the gap by 3% on average, while Abbe numbers were about a quarter too high, and absorption near the edge was often only half the measured."}, "notes": ["The onsets share the error of HSE06's gap. In our tests on nine compounds of Cu with an early transition metal, HSE06 was usually too wide, by 0.3 eV on average, and in two such oxides of Ag it was within 0.25.", "Coordinates of k are in the reciprocal axes of the conventional cell.", "The remaining notes are on the crystal's structure and ground state.", "r²SCAN puts Cu's and Ag's filled d levels too high, so such a compound's gap is typically 0.6 to 1.1 eV too narrow, and can close."], "caution": "Some of these results are doubtful; see the notes after them.", "values": {"refractive_index_at_long_wavelengths": 3.41, "electronic_permittivity": 11.6, "refractive_index_at_589_nm": 3.77, "refractive_index_at_589_nm_by_polarisation": {"at 3° from c": 3.46, "along b": 3.46, "nearly perpendicular to the bc plane": 4.33}, "birefringence_at_long_wavelengths": 0.516, "birefringence_at_589_nm": 0.87, "abbe_number": null, "onset_of_direct_absorption_at_1_per_μm_eV": 0.89, "onset_above_band_gap_eV": 0.22, "onset_of_direct_absorption_at_10_per_μm_eV": 1.37, "direct_absorption_at_589_nm_per_μm": 16, "efficiency_of_an_ideal_solar_cell_0.5_μm_thick_by_direct_absorption_percent": 19.0}, "structure": {"cell": {"a": 19.455, "b": 3.854, "c": 6.899, "beta": 100.72}, "sites": [["Cu", "4i", 0.0529, 0, 0.1505], ["Cu", "4i", 0.2957, 0, 0.5186], ["Zr", "4i", 0.3415, 0, 0.9539], ["Te", "4i", 0.0773, 0, 0.7901], ["S", "4i", 0.2454, 0, 0.2083], ["S", "4i", 0.405, 0, 0.6813]], "relaxed_in": "r²SCAN", "starting_structure": "a calculated one from the Open Quantum Materials Database"}, "ground_state": {"method": "r²SCAN", "program": "dft", "energy_above_hull_meV_per_atom": 79, "magnetic_order": "none"}, "notes_on_the_results": {"notes": ["Every transition is moved up by 0.41 eV, which makes the least direct gap 0.75 eV, as in HSE06. The band gap in HSE06 is 0.67 eV, and without phonons nothing is absorbed between the two.", "The transition across r²SCAN's least direct gap, at the zone-boundary point k = (0, 0, 0.5), is forbidden or nearly so: its Kane energy 2|p|²/m is under 0.01 eV. The first transition at that point whose mean Kane energy is 1 eV or more lies 2.17 eV higher.", "Some polarisation reaches 1 per μm at 0.82 eV, and at 1.42 eV all of them do, a spread of 0.60 eV. The first polarisation lies along b and the last at 23° from c, 90° apart.", "Up to 8 eV, the mean ε₂, smoothed by 0.1 eV, has peaks of 5.8 at 1.5 eV, 10 at 2.6 eV and 8.1 at 5.2 eV.", "Light of 589 nm lies above the direct gap, so the index there is the real part of a complex one, which we haven't tested and which can change fast with the wavelength. The mean index rises by 0.0912 from 656 to 486 nm, for an Abbe number of 30.4, which doesn't count, since the crystal absorbs at or near those wavelengths.", "Sunlight (AM1.5G) offers 61.1 mA/cm² above the band gap of 0.67 eV, of which a film 500 nm thick on a mirror, with no reflection at its front, absorbs 52.8 by direct transitions. With only the radiative loss of a perfect absorber with that gap, a film's efficiency would be 19.0%. That is as uncertain as the absorption near the edge.", "The shift exceeds the gap that it corrects, so the strength of the absorption near the edge is uncertain. If p, d or f levels of Te form a band edge, spin–orbit coupling mixes them, which can brighten a weak or forbidden transition, though not one that parity forbids, and can shrink the spread between polarisations.", "Spin–orbit coupling, which is left out, narrows the band gap by 0.05 eV, but hardly changes the least direct one."]}, "run_times": {"this_property": ["HSE06 single point with band energies, 2 runs (12 atoms, 80 k-points): 30 s (bands at 4 k-points) and 34 s (bands at 5 k-points) on 16 vCPUs (AMD EPYC).", "HSE06 single point (12 atoms, 80 k-points): 23 s on 16 vCPUs (AMD EPYC).", "r²SCAN single point with independent-particle optics (12 atoms, 135 k-points, 137 bands, k·p interpolation between the k-points): 2.1 min on 4 vCPUs (Intel Xeon).", "r²SCAN single point with independent-particle optics (12 atoms, 135 k-points, 1 k-point for the optics, 26 empty bands): 81 s on 4 vCPUs (Intel Xeon).", "Together these used 37 vCPU-minutes."]}}